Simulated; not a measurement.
{"formula": "GeO2", "space_group": "P4_2/mnm", "property": "relaxed structure and ground state", "method": {"name": "PBEsol", "program": "dft", "in_general": "The crystal is relaxed with density functional theory in a plane-wave PAW code, using PBEsol, a GGA functional, with spin. DFT starts from a learned potential's guess (PET-MAD or PET-OMat) where that lies near the starting structure, and from the starting structure too where the guess goes far. A few collinear magnetic orders are tried wherever a moment survives, and the relaxation keeps the starting symmetry unless such an order lowers it. All this is at 0 K, for perfectly ordered crystals, without zero-point energy, spin–orbit coupling, a Hubbard U or long-range dispersion forces."}, "values": {"volume_Å3_per_atom": 9.42, "density_g_per_cm3": 6.15, "formation_energy_eV_per_atom": -1.745, "band_gap_eV": 1.57, "least_direct_gap_eV": 1.57, "magnetic_order": "none"}, "structure": {"cell": {"a": 4.428, "c": 2.884}, "sites": [["Ge", "2a", 0, 0, 0], ["O", "4f", 0.3063, 0.3063, 0]], "relaxed_in": "PBEsol", "starting_structure": "a measured one from the Crystallography Open Database", "before_relaxation": {"space_group": "P4_2/mnm", "cell": {"a": 4.397, "c": 2.863}, "sites": [["Ge", "2a", 0, 0, 0], ["O", "4f", 0.3063, 0.3063, 0]]}}, "measured": ["Measured at an unlisted temperature: a = 4.397 Å and c = 2.863 Å (Haines et al., Physics and Chemistry of Minerals, 2000; COD 9006849). The relaxed volume is 2.2% larger. In the measured cell, the relaxed fractional coordinates put every atom within 0.01 Å of its measured place."], "notes_on_the_results": {"notes": ["Relaxed GeO₂: space group P4_2/mnm, 6 atoms in the primitive cell, 9.42 Å³ per atom, 6.15 g/cm³", "Neighbours: Ge has 6 O (4 at 1.88 and 2 at 1.92 Å) [GeO₆ octahedron, angles 80 to 100°]. O has 3 Ge (2 at 1.88 and 1 at 1.92 Å). The shortest Ge–Ge distance is 2.88 Å.", "Formation energy: −1.745 eV per atom, from Ge (space group Fd-3m) and O₂ molecules.", "Magnetism: no moments survive from a start with parallel spins.", "Band gap (PBEsol): 1.57 eV, direct, at Γ."]}, "run_times": {"this_calculation": ["PBEsol single point, 2 runs (6 atoms): 3 s (648 k-points) and 4 s (160 k-points, spin-polarised) on 4 vCPUs (Intel Xeon).", "PBEsol relaxation (6 atoms, 160 k-points, 6 steps): 7 s on 4 vCPUs (Intel Xeon).", "PBEsol single point with band energies, 2 runs (6 atoms, 144 k-points): 2 s (bands at 118 k-points) and 2 s (bands at 3 k-points) on 4 vCPUs.", "Together these used 72 vCPU-seconds."]}}